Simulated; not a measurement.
{"formula": "BiAsSe3", "space_group": "P2_1/m", "property": "Bader charges", "method": {"name": "r²SCAN+rVV10, with Bader's analysis of the density", "program": "our DFT code", "known_error": "In our tests on over 100 crystals, our DFT code's and VASP's mean charges of an element differed by 0.01 e in the median, and by about 0.3 e at most, in perchlorates, where our DFT code's match a calculation with all the electrons."}, "notes": ["Sites are numbered by element in the order of the structure's list, and are given only where an element's atoms differ by 0.05 e or more.", "A Bader charge is not an oxidation state: in a salt it's usually smaller, and in an alloy it also counts how the atoms share the space.", "Our own script averages the atoms' charges, and gives any maximum of the density on a bond between two like atoms of a non-metal or metalloid to those atoms.", "The values leave out spin–orbit coupling.", "The remaining notes are on the crystal's structure and ground state.", "Without spin–orbit coupling, the gap in r²SCAN+rVV10 of a compound of Pb, Bi or Po can be far wider than the real one, as it is in PbTe and Bi₂Te₃.", "With spin–orbit coupling a gap in r²SCAN+rVV10 is usually too narrow, so it needn't be nearer the real one than the gap without."], "values": {"mean_charges_e": {"Bi": 1.13, "As": 0.62, "Se": -0.58}, "charges_of_unlike_sites_e": {"Se1": -0.72, "Se2": -0.34, "Se3": -0.68}, "mean_basin_volumes_Å3": {"Bi": 23.9, "As": 21.3, "Se": 34.3}}, "structure": {"cell": {"a": 7.271, "b": 4.131, "c": 10.79, "beta": 108.06}, "sites": [["Bi", "2e", 0.2299, 0.25, 0.4986], ["As", "2e", 0.6315, 0.25, 0.14], ["Se", "2e", 0.0034, 0.25, 0.666], ["Se", "2e", 0.3005, 0.25, 0.0021], ["Se", "2e", 0.5091, 0.25, 0.3353]], "relaxed_in": "r²SCAN+rVV10", "starting_structure": "a calculated one from the Alexandria database"}, "ground_state": {"method": "r²SCAN+rVV10", "program": "our DFT code", "energy_above_hull_meV_per_atom": 133, "magnetic_order": "none"}, "notes_on_the_results": {"notes": ["The basins leave out 4% of the cell, where the density is under 0.001 electrons per bohr³."]}, "run_times": {"this_property": ["Our DFT code, r²SCAN+rVV10 single point with Bader charges (10 atoms, 120 k-points): 48 s on 4 vCPUs (AMD EPYC)."]}}